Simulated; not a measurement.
{"formula": "RhS4", "space_group": "P2_1/c", "property": "plasma frequency and Fermi velocity", "method": {"name": "r²SCAN+rVV10", "program": "The DFT code and BoltzTraP2 26.3.1", "known_error": "In our tests on 28 metals, its plasma frequencies missed the measured ones by 13% in the median and were mostly too high, most of all in the magnets Fe and FeSn, at 1.7 and 2.6 times the measured."}, "notes": ["BoltzTraP2 interpolated the bands from 2216 irreducible k-points. The sums over the Fermi surface are at 300 K, without spin–orbit coupling. The plasma frequency is Drude's, unscreened. All electrons are taken to have one mean free path λ, which isn't calculated. Correlations that make electrons heavier are left out."], "values": {"plasma_frequency_eV": 2.39, "rms_fermi_velocity_1e5_m_per_s": 2.65, "resistivity_times_mean_free_path_1e-16_ohm_m2": 24.6, "lowest_plasma_frequency_eV": 0.98, "highest_plasma_frequency_eV": 3.4, "resistivity_times_mean_free_path_along_best_axis_1e-16_ohm_m2": 13.1, "resistivity_times_mean_free_path_along_worst_axis_1e-16_ohm_m2": 108}, "structure": {"cell": {"a": 6.331, "b": 4.655, "c": 6.498, "beta": 90.35}, "sites": [["Rh", "2a", 0, 0, 0], ["S", "4e", 0.1897, 0.1674, 0.7119], ["S", "4e", 0.2777, 0.6768, 0.0449]], "relaxed_in": "r²SCAN+rVV10", "starting_structure": "a calculated one from the Alexandria database"}, "ground_state": {"method": "r²SCAN+rVV10", "program": "dft", "energy_above_hull_meV_per_atom": 84, "magnetic_order": "none"}, "notes_on_the_results": {"notes": ["The plasma frequency is 3.40 eV along b, 2.14 at 7° from the normal to the ab plane and 0.98 at 7° from a, with a root mean square of 2.39. On their own k-mesh, these sums have 0.59 states per eV and atom at the Fermi level.", "The resistivity times λ is 13.1 × 10⁻¹⁶ Ω m² along b, 27.8 at 8° from the normal to the ab plane and 108 at 8° from a, with a harmonic mean of 24.6."]}, "run_times": {"this_property": ["r²SCAN+rVV10 single point with band energies, 8 runs (10 atoms, 240 k-points): from 8 s (bands at 104 k-points) to 22 s (bands at 1,108 k-points) on 16 vCPUs (AMD EPYC), summing to 1.9 min.", "BoltzTraP2, band interpolation and Boltzmann transport, 4 runs (10 atoms, 4 bands): from 3 s (104 irreducible k-points) to 24 s (2,216 irreducible k-points) on 4 vCPUs (AMD EPYC), summing to 34 s.", "Together these used 33 vCPU-minutes."]}}